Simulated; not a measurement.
{"formula": "CsScP2S7", "space_group": "C2", "property": "relaxed structure and formation energy", "method": {"name": "r²SCAN+rVV10", "program": "dft"}, "notes": ["A learned potential took the relaxation's first steps, and DFT finished it. No distortion of lower symmetry was looked for, except any that an order of spins or orbitals brings, so the crystal may be unstable against one.", "The hull is built from a list of measured and predicted phases of these elements, in the same method. Most of those were relaxed by a learned potential and then loosely by DFT, which in a few left the potential's cell as it was.", "In our tests the cohesive energies of 22 transition metals missed by 0.4 eV per atom on average, and a compound carries its elements' errors in proportion.", "A label such as S1 counts that element's sites, in the structure's order.", "Our list of phases has no other structure of this formula, so none was compared.", "The gap in r²SCAN+rVV10 is typically 20 to 30% too narrow, by our tests."], "values": {"formation_energy_eV_per_atom": -1.016, "energy_above_hull_meV_per_atom": 0, "cohesive_energy_eV_per_atom": 4.07, "band_gap_eV": 2.32, "gap_is_direct": true, "least_direct_gap_eV": 2.32, "density_g_per_cm3": 2.74, "volume_Å3_per_atom": 25.61, "magnetic_order": "none", "dimensions_of_bonding": 3, "is_polar": true, "nearest_neighbours_Å": {"P–S": 2.02, "Sc–S": 2.57, "Cs–S": 3.53}, "neighbours": {"Cs": "12 S at 3.53 to 4.21 Å [2 more S at 4.64 Å]", "Sc": "6 S (2 at 2.57, 2 at 2.59 and 2 at 2.60 Å) [ScS₆ octahedron, angles 79 to 107°]", "P": "4 S (2 at 2.02, 1 at 2.03 and 1 at 2.15 Å)", "S1": "2 P at 2.15 Å (106° apart) and 2 Cs at 3.53 Å", "S2": "1 P at 2.02 Å, 1 Sc at 2.60 Å (P–S–Sc 113°) and 1 Cs at 3.55 Å", "S3": "1 P at 2.03 Å, 1 Sc at 2.57 Å (P–S–Sc 86°) and 2 Cs at 3.69 and 4.03 Å", "S4": "1 P at 2.02 Å, 1 Sc at 2.59 Å (P–S–Sc 86°) and 2 Cs at 3.73 and 4.21 Å"}, "shortest_distances_of_other_pairs_Å": {"Cs–P": 4.24}, "lowest_mixture_of_other_formulas": [{"formula": "ScPS4", "space_group": "P-1", "share_of_atoms": 0.545, "formation_energy_eV_per_atom": -1.094, "structure_is_from": "the Materials Project"}, {"formula": "Cs2P2S6", "space_group": "Immm", "share_of_atoms": 0.455, "formation_energy_eV_per_atom": -0.851, "structure_is_from": "the Materials Project"}], "energy_above_that_mixture_meV_per_atom": -32}, "structure": {"cell": {"a": 8.748, "b": 9.803, "c": 6.643, "beta": 98.45}, "sites": [["Cs", "2a", 0, 0, 0], ["Sc", "2b", 0, 0.6077, 0.5], ["P", "4c", 0.1946, 0.2539, 0.5877], ["S", "2b", 0, 0.1216, 0.5], ["S", "4c", 0.1277, 0.4166, 0.7385], ["S", "4c", 0.1651, 0.6362, 0.2134], ["S", "4c", 0.2037, 0.7831, 0.6622]], "relaxed_in": "r²SCAN+rVV10", "before_relaxation": {"source": "a calculated one from the Open Quantum Materials Database", "space_group": "C2", "cell": {"a": 8.798, "b": 9.972, "c": 6.895, "beta": 98.42}, "sites": [["Cs", "2a", 0, 0, 0], ["Sc", "2b", 0, 0.5913, 0.5], ["P", "4c", 0.1972, 0.2397, 0.5817], ["S", "2b", 0, 0.1115, 0.5], ["S", "4c", 0.1361, 0.4033, 0.7261], ["S", "4c", 0.1667, 0.6199, 0.2259], ["S", "4c", 0.2011, 0.7646, 0.6607]]}}, "notes_on_the_results": {"notes": ["Through its 6 S, Sc shares edges with 2 P, and corners with 2 P. Through its 4 S, P shares an edge with 1 Sc, and corners with 1 Sc and 1 P (P–S–P 106°). That count leaves out Cs.", "The formation energy is relative to bcc Cs, hcp Sc (ferromagnetic in r²SCAN+rVV10, unlike the real metal; the moments lower that metal by about 40 meV per Sc atom), black P (measured enthalpies usually start from red P or else from white P, which lies higher) and orthorhombic S₈.", "No moments survive from a start with parallel spins.", "The band gap is direct, at Γ."], "on_the_method": {"known_error": "On compounds with a large volume per atom in our tests, it missed measured formation enthalpies by 0.06 eV per atom and volumes by 1.7% on average. Its competing phases and elements may have used any of our builds. Put on one zero, their energies agreed within 0.13 meV per atom in nine of ten, but about one magnetic run in fifty ended in another state."}}, "run_times": {"relaxation_and_ground_state": ["The learned potential PET-MAD, first guess at the structure, which DFT may not use (11 atoms): 10 s on 4 vCPUs (Intel Xeon).", "r²SCAN+rVV10 single point (11 atoms, 36 k-points, spin-polarised): 19 s on 4 vCPUs (Intel Xeon).", "r²SCAN+rVV10 single point (11 atoms, 150 k-points): 9 s on 16 vCPUs (AMD EPYC).", "r²SCAN+rVV10 relaxation (11 atoms, 36 k-points, 8 steps): 11 s on 16 vCPUs (AMD EPYC).", "r²SCAN+rVV10 single point with band energies (11 atoms, 36 k-points, bands at 89 k-points): 10 s on 16 vCPUs (AMD EPYC).", "r²SCAN+rVV10 single point with band energies (11 atoms, 36 k-points, bands at 5 k-points): 17 s on 4 vCPUs (Intel Xeon).", "Together these used 11 vCPU-minutes."]}}